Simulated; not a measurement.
{"formula": "Ba2RhAuGa", "space_group": "P4/nmm", "property": "Mössbauer parameters", "of": {"nucleus": "197Au"}, "method": {"name": "r²SCAN", "program": "dft", "known_error": "Those of linear gold(I) were 11 to 38% too small, and those of square-planar gold(III) up to 1.9 mm/s off, most of all where the measured one is near zero."}, "notes": ["Spin–orbit coupling is left out, which can move the gradients at and beside Au. In our tests it moved some heavy elements' by next to nothing, and Bi's in Bi₂Se₃ by over half.", "The line was fitted to shifts from −1.47 to +2.45 mm/s, so one outside that range may be further off."], "structure": {"origin_choice": 2, "cell": {"a": 4.549, "c": 15.11}, "sites": [["Ba", "2c", 0.25, 0.25, 0.1635], ["Ba", "2c", 0.25, 0.25, 0.6064], ["Rh", "2a", 0.75, 0.25, 0], ["Au", "2c", 0.25, 0.25, 0.3875], ["Ga", "2c", 0.25, 0.25, 0.9285]], "relaxed_in": "r²SCAN", "starting_structure": "a calculated one from the Alexandria database"}, "values": {"sites": {"Au": {"isomer_shift_mm_per_s": null, "quadrupole_splitting_mm_per_s": -0.24, "Vzz_1e21_V_per_m2": -2.24, "asymmetry": 0, "Vzz_axis": "along c (towards a neighbouring Ba)"}}}, "ground_state": {"method": "r²SCAN", "program": "dft", "energy_above_hull_meV_per_atom": 26, "magnetic_order": "none"}, "notes_on_the_results": {"notes": ["The parameters are for atoms at rest. Velocities are for the γ ray of 77.3 keV. The splitting has the sign of eQVzz, for the ground level's tabulated quadrupole moment Q of +547 mb (Stone, IAEA, INDC(NDS)-0833, 2021).", "At Au the isomer shift comes out as +9.21 mm/s.", "By Löwdin's projections in the DFT code, Au's d orbitals hold 9.71 electrons, and dxy + dx²−y² − (dxz + dyz)/2 − dz² is −0.01, with z along the axis of Vzz. These counts move charge from anions to cations, so they compare only between sites with like neighbours, and to about 0.03 electron. A positive imbalance makes Vzz more positive, but uneven p orbitals, which aren't counted, often outweigh it.", "The isomer shift is against a source in Pt, from the density at the nucleus by a straight line that is fitted to the measured shifts of 12 sites. It misses those by nearly a fifth of their range, so the shift isn't given as a value."]}, "run_times": {"this_property": ["r²SCAN single point with electric field gradients (10 atoms, 1,296 k-points): 70 s on 4 vCPUs (Intel Xeon).", "r²SCAN single point with electric field gradients on a coarser k-mesh as a check (10 atoms, 588 k-points): 1.7 min on 4 vCPUs (Intel Xeon).", "r²SCAN single point (10 atoms, 288 k-points): 43 s on 4 vCPUs (AMD EPYC).", "Together these used 14 vCPU-minutes."]}}